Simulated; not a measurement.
{"material": "amorphous Ta₈₂Ti₁₈ oxide", "nominal_atomic_percent": {"O": 70.67, "Ta": 24.05, "Ti": 5.28}, "how_its_cells_were_made": "The learned potential PET-MAD-S 1.6 cooled 6 melts of about 100 atoms (starting temperature 4000 to 4300 K) at 89 to 94 K/ps, with its pressure corrected to DFT's, to 45% of their starting temperature, and then to 300 K in a few ps. VASP, in r²SCAN+rVV10 without spin, then relaxed each glass's atoms and volume at 0 K. Springs kept the hot anions from pairing. So fast a quench leaves more disorder than a real glass has, and the composition may really crystallise or unmix.", "cell": "Number 3 of 6. One cell's values scatter about the glass's.", "atoms_in_the_cell": {"O": 72, "Ta": 24, "Ti": 6}, "structure": {"method": "A learned potential's quench, last relaxed in r²SCAN+rVV10 by our DFT code.", "cubic_cell_side_angstrom": 11.151, "positions_angstrom": {"O": [[7.61, 0.71, 7.23], [5.74, 3.68, 8.9], [7.33, 10.57, 4.96], [0.28, 7.65, 3.62], [9.74, 2.09, 8.02], [3.48, 9.02, 7.84], [1.87, 10.81, 6.46], [5.32, 0.78, 1.18], [3.65, 2.31, 10.86], [4.37, 10.45, 5.57], [5.33, 6.34, 9.76], [8.29, 1.13, 9.79], [7.82, 5.95, 10.73], [1.34, 9.85, 4.04], [2.75, 6.42, 9.03], [3.66, 2.92, 2.39], [7.77, 10.54, 0.54], [9.78, 4.93, 7.42], [3.18, 0.58, 8.85], [9.59, 4.37, 4.77], [9.73, 10.69, 2.6], [1.69, 7.04, 0.2], [4.62, 5.22, 3.11], [0.9, 8.18, 7.52], [9.78, 9.94, 10.03], [3.29, 0.35, 3.15], [7.36, 6.0, 7.67], [6.34, 9.44, 6.91], [5.86, 1.61, 4.96], [1.27, 4.34, 0.87], [1.32, 9.34, 9.79], [3.67, 5.34, 0.69], [9.15, 1.95, 4.31], [9.1, 8.85, 7.56], [0.71, 3.28, 6.13], [10.27, 2.88, 2.3], [10.52, 7.24, 9.74], [2.11, 5.56, 6.39], [7.64, 1.05, 2.48], [2.79, 8.69, 2.23], [2.31, 6.1, 3.29], [3.8, 8.42, 10.93], [7.64, 2.81, 0.8], [8.42, 4.92, 2.25], [4.49, 6.95, 6.86], [1.33, 3.83, 3.53], [0.29, 2.25, 9.78], [1.54, 1.75, 1.35], [6.77, 6.94, 2.2], [3.01, 3.29, 8.18], [2.77, 10.85, 0.48], [4.41, 7.75, 4.06], [0.28, 9.36, 1.34], [8.82, 7.07, 5.6], [10.12, 4.07, 10.85], [6.53, 7.98, 5.02], [2.93, 1.99, 5.53], [8.2, 3.76, 9.16], [0.08, 10.79, 8.25], [4.39, 4.08, 5.77], [7.36, 3.44, 6.59], [5.34, 1.57, 7.54], [0.56, 4.94, 9.19], [10.29, 0.85, 0.25], [9.55, 9.6, 4.83], [5.98, 1.44, 9.88], [2.7, 8.25, 5.6], [8.88, 8.3, 1.36], [6.68, 3.39, 3.53], [0.62, 1.24, 4.33], [10.27, 6.27, 1.09], [6.78, 5.37, 4.99]], "Ta": [[10.21, 3.8, 8.9], [2.88, 4.61, 2.23], [2.13, 9.1, 0.46], [5.94, 0.29, 6.24], [8.11, 8.85, 5.91], [3.48, 1.23, 1.46], [10.19, 0.78, 9.41], [10.64, 8.72, 8.69], [6.77, 5.28, 9.25], [6.99, 1.07, 0.38], [11.08, 3.07, 4.42], [4.81, 8.53, 5.91], [2.27, 0.43, 4.76], [9.56, 9.88, 0.82], [0.1, 2.62, 0.68], [2.65, 3.68, 6.44], [5.84, 6.46, 3.68], [2.19, 10.33, 8.23], [8.24, 3.1, 2.61], [7.21, 2.17, 8.38], [2.23, 7.87, 3.78], [8.49, 5.26, 6.07], [0.33, 5.82, 10.94], [2.57, 7.1, 7.33]], "Ti": [[10.89, 9.33, 3.48], [6.02, 3.45, 5.26], [3.73, 6.66, 10.57], [8.4, 6.41, 1.21], [8.55, 0.31, 3.85], [4.2, 2.19, 9.22]]}}, "density": {"method": "The volume that VASP's r²SCAN+rVV10 gave after the learned potential's quench.", "known_error": "It was 4% from the measured density (root mean square) in 45 oxide glasses and dense films.", "g_per_cm3": 6.93}, "thermal_conductivity": {"method": "Calculated by the harmonic theory of Allen and Feldman, in r²SCAN+rVV10 without spin, by our plane-wave PAW DFT code. That relaxed the cell's atoms again at its volume, to 0.003 eV/Å, and found its force constants by perturbation theory, at 500 eV and Γ. They were interpolated to 4×4×4 wavevectors, with the long-ranged forces of the Born charges. A mode's diffusivity sums its couplings to the others by the heat flux, and we gave that sum's delta function a Gaussian's standard deviation of 1.1 meV, which is four spacings of the lower half of the modes. The modes have Bose–Einstein statistics, and the structure is frozen at every temperature. Anharmonicity, the long free paths of sound waves, any electrons' heat and a film's interfaces are left out.", "known_error": "It usually reads low, and it failed its check on films. For about 55 bulk oxide glasses at room temperature, it gave a median 0.8 of the measured value, and 0.65 to 1.1 for eight in ten. About a quarter of those were measured as diffusivities, which we multiplied by our own heat capacities. For 19 oxide and nitride films the median was 0.8 too, but that range was 0.5 to 1.6, and it predicted the changes between one laboratory's films no better than assuming none. In–Zn and In–Ga–Zn oxides read 0.45 to 0.75, and no oxide of Hf or Zr could be checked. Other temperatures are nearly unchecked, and the cold values can be much lower still, as Si₃N₄'s was at 100 K.", "at_300_k_w_per_m_k": 0.703, "along_x_y_and_z_at_300_k_w_per_m_k": [0.682, 0.743, 0.684], "by_temperature_w_per_m_k": {"100 K": 0.358, "150 K": 0.49, "200 K": 0.584, "250 K": 0.653, "300 K": 0.703, "400 K": 0.768, "500 K": 0.807, "600 K": 0.83}}, "dielectric_response": {"method": "Perturbation theory in r²SCAN+rVV10 by our DFT code, on a shifted 2×2×2 mesh, with the ions' part from the harmonic modes at Γ. One soft mode can dominate that part in a cell.", "known_error": "These weren't themselves checked against measurements. In 356 oxide cells both constants were a median 2% above those of a method in VASP, whose static constant erred by about 25% against measured oxides. That one was 1.6 to 1.8 times too high for five of nine films with much La or Zr, and only 0.4 to 0.6 of the four highest measured constants, those of Nb₂O₅, SrTa₂O₆, LaLuO₃ and a bismuth borate.", "electronic_dielectric_constant": 4.44, "static_dielectric_constant": 19.3, "mean_born_charges_e": {"O": -2.52, "Ta": 6.3, "Ti": 5.09}}, "run_times": ["r²SCAN+rVV10 relaxation, perturbation theory with a field and Allen–Feldman sums in our DFT code (102 atoms): 710 s on 16 vCPUs (AMD EPYC)."]}